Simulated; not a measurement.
{"formula": "Na3Mn3GeO8", "space_group": "C2/m", "property": "orbital make-up of the electronic states", "method": {"name": "r²SCAN+U (U = 1.7 eV on Mn), with Löwdin's projections of the states", "program": "our DFT code", "known_error": "In our tests on eleven compounds of Cr to Ni, VASP's U, which acts on other orbitals than our DFT code's, gave the d states 1 to 9 points more of the valence edge, in one made the lowest empty state another band's, and moved the d states' centre up by up to 0.4 eV and the anion's p down by up to 0.6 in the five where those were compared, while another choice of orbitals often changes a share by 10 to 60% of itself."}, "notes": ["Our DFT code projects the states on free atoms' orbitals, made orthogonal by Löwdin's method, and our own script averages over energy, so counts and shares are approximate.", "A shell's centre is the mean energy of the middle 80% of its filled states, over all its element's atoms, and its marks are the means around their 10% and 90% points. Its count includes its share of the bonds, so a formally empty shell has one too.", "What a shell has below the lowest energy that is counted, as in the 2s bands of N, O and F, is left out, so its count can be short.", "Energies are from the valence-band top, and states are counted down to −12 eV, or −17 for Ge 4s. A shell may have gaps between its marks, so its centre is a mean and needn't be a level. Weight in a distant band can pull a mark far out, and the centre too.", "The U lowers the filled states of the shell that it acts on and raises the empty ones, so these figures depend on its size.", "The shares of the highest filled and the lowest empty state are means over any states that are degenerate with them. Those within 0.3 eV can differ, since a flatter band nearby can outweigh that state.", "The rest of the states lies in shells that aren't named, such as most elements' outer s, or in no orbital, as between the atoms. Most metals' empty p shells aren't projected on, so their neighbours' counts and shares take in part of that weight.", "The remaining notes are on the crystal's structure and ground state.", "In our tests on oxides, the gap in r²SCAN with a U missed measured ones by 0.5 eV on average, and was about as often too wide as too narrow.", "r²SCAN+U can choose the wrong magnetic order, or give one to a crystal that really has none."], "caution": "The crystal's structure or ground state is in some doubt; see the notes after the results.", "structure": {"cell": {"a": 10.961, "b": 5.703, "c": 6.369, "beta": 121.98}, "sites": [["Na", "2a", 0, 0, 0], ["Na", "4e", 0.25, 0.25, 0], ["Mn", "2d", 0, 0.5, 0.5], ["Mn", "4f", 0.25, 0.25, 0.5], ["Ge", "2c", 0, 0, 0.5], ["O", "4i", 0.2148, 0, 0.6739], ["O", "4i", 0.2525, 0, 0.3007], ["O", "8j", -0.0002, 0.2429, 0.3001]], "relaxed_in": "r²SCAN+U (U = 1.7 eV on Mn)", "starting_structure": "a calculated one from the Alexandria database"}, "values": {"filled_shells": {"Mn 3d": {"electrons_per_atom": 4.9, "centre_eV": -3.7, "lower_mark_eV": -5.8, "upper_mark_eV": -1.2}, "Ge 4s": {"electrons_per_atom": 0.6, "centre_eV": -7.88, "lower_mark_eV": -8.2, "upper_mark_eV": -5.9}, "Ge 4p": {"electrons_per_atom": 0.9, "centre_eV": -5.19, "lower_mark_eV": -6.1, "upper_mark_eV": -2.9}, "O 2p": {"electrons_per_atom": 5.1, "centre_eV": -3.33, "lower_mark_eV": -5.7, "upper_mark_eV": -1.4}}, "shares_within_0.3_eV_of_the_valence_band_top_percent": {"O 2p": 57, "Mn 3d": 39, "the rest": 4}, "shares_within_0.3_eV_of_the_conduction_band_bottom_percent": {"Mn 3d": 54, "O 2p": 38, "the rest": 7}, "shares_of_the_highest_filled_state_percent": {"O 2p": 59, "Mn 3d": 38, "the rest": 3}, "shares_of_the_lowest_empty_state_percent": {"Mn 3d": 55, "O 2p": 34, "Ge 4p": 1, "the rest": 10}, "other_spins_edge_below_the_valence_band_top_eV": 0.18, "other_spins_edge_above_the_conduction_band_bottom_eV": 0.05, "top_and_bottom_have_opposite_spins": false}, "ground_state": {"method": "r²SCAN+U", "program": "our DFT code", "energy_above_hull_meV_per_atom": 10, "magnetic_order": "ferrimagnetic", "kind_of_order_is_decided_in_this_method": false}, "notes_on_the_results": {"notes": ["The remaining notes are on the crystal's structure and ground state.", "The magnetic order is undecided, since the lowest states are too close to rank with confidence.", "The gap depends on the order: in r²SCAN+U and on the same k-points, another state, with opposed spins and no net moment, has a gap that is 0.09 eV wider.", "The electrons with a U may settle in several states, and this is the lowest that a search found in this cell."]}, "run_times": {"this_property": ["Our DFT code, r²SCAN+U single point with density of states (15 atoms, 150 k-points, 1,440-point k-mesh for the density of states, spin-polarised): 2.4 min on 16 vCPUs (Intel Xeon)."]}}